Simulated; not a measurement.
{"formula": "Cu2HgSnTe2S2", "space_group": "Fmm2", "property": "optical response and colour of a metal", "method": {"name": "r²SCAN+rVV10", "program": "dft", "known_error": "In our tests on 21 metals, its reflectance near 633 nm missed the measured one by 4 percentage points in the median, but by 19 to 28 in copper, TiN and AuAl₂, and in an earlier test by 38 in VN."}, "notes": ["The spectrum is that of independent particles, without local fields or spin–orbit coupling. The free electrons' damping isn't calculated, but taken as 0.1 eV. The transitions between bands are smeared by 0.1 eV, and their lifetimes, which would smooth peaks and dips, are left out.", "A reflectance is a flat surface's at normal incidence, and the colour is that of its mirror reflection in daylight. They and ε are means over polarisations. The film is free-standing and has that mean ε, and the sunlight is AM1.5G. The sphere is far smaller than the wavelength, and a value for a range is a mean over photon energy. The dip is the lowest clear local minimum from 390 to 750 nm, and its place is only rough.", "r²SCAN+rVV10 puts the filled d bands of Cu too high, so any transitions from them begin too low, in a true metal by some tenths of an eV.", "The remaining notes are on the crystal's structure and ground state.", "r²SCAN+rVV10 puts Cu's and Ag's filled d levels too high, so such a compound's gap is typically 0.6 to 1.1 eV too narrow, and can close."], "caution": "Some of these results are doubtful; see the notes after them.", "structure": {"cell": {"a": 8.352, "b": 8.325, "c": 11.6}, "sites": [["Cu", "8b", 0.25, 0.25, 0], ["Hg", "4a", 0, 0, 0.2145], ["Sn", "4a", 0, 0, 0.7156], ["Te", "8d", 0.2477, 0, 0.8709], ["S", "8c", 0, 0.2385, 0.5868]], "relaxed_in": "r²SCAN+rVV10", "starting_structure": "a calculated one from the Open Quantum Materials Database"}, "values": {"unscreened_plasma_energy_of_free_electrons_eV": null, "polarisation_of_plasmon_and_onset": "none, as they are those of the mean ε", "lowest_plasmon_eV": null, "interband_onset_eV": null, "reflectance_percent": {"450 nm": 30, "550 nm": 31, "633 nm": 31, "650 nm": 30}, "permittivity_at_633_nm": {"ε1": 9.3, "ε2": 6.0}, "dip_in_reflectance": {"wavelength_nm": 670, "reflectance_percent": 30}, "interband_ε2": {"0.5 eV": 5.0, "0.75 eV": 5.4, "1 eV": 5.8, "1.25 eV": 5.9, "1.5 eV": 8.2, "2 eV": 6.2, "3 eV": 6.6, "5 eV": 8.8}, "colour_CIELAB": {"L*": 63, "a*": -1, "b*": 1, "C*": 1}, "sunlight_absorbed_by_an_opaque_piece_percent": 67, "daylight_through_a_10_nm_film_percent": 49, "width_of_hyperbolic_range_eV": 0.0, "absorption_of_a_small_sphere_in_water_um2_per_um3": {"400 to 700 nm": 9.2, "700 to 1350 nm": 4.0}, "mean_interband_ε2_from_800_to_2500_nm": 6.0}, "ground_state": {"method": "r²SCAN+rVV10", "program": "dft", "energy_above_hull_meV_per_atom": 78, "magnetic_order": "none"}, "notes_on_the_results": {"notes": ["In this method it is a semimetal, whose few free carriers depend on how the Fermi level is smeared. Their plasma energy comes out about 0.6 eV (0.6 along a, 0.7 along b and 0.5 along c), which is too rough to count as a value, and the plasmon gets none either.", "Up to 8 eV, the mean ε₂ of the transitions between bands has local peaks of 8.3 at 1.5 eV, 9.5 at 3.5 eV and 9.5 at 4.8 eV. It is already over 1 at 0.3 eV, the lowest energy that is looked at, so no onset is given.", "At 633 nm, depending on the polarisation, it reflects 34% along a, 27% along b and 30% along c, a contrast of 7 points.", "The absorption of a small sphere of it in water has no strong, clear peak between 0.5 and 5 eV, but rises to 41 μm² per μm³ by 5 eV. The sphere's plasmon needs ε₁ near −3.5 and a small ε₂.", "From 6.35 eV to 7.04 eV, ε₁ is negative for one polarisation and positive for another, and that is the widest of several such stretches. But to count as hyperbolic it has to be larger in size than ε₂ in both, and no such range is 0.05 eV wide. Within that stretch it comes nearest at 6.88 eV, where ε is 0.49 + 6.0i along a, 0.85 + 6.2i along b and −1.5 + 7.1i along c."]}, "run_times": {"this_property": ["r²SCAN+rVV10 single point with independent-particle optics (8 atoms, 288 k-points, 57 empty bands): 53 min on 4 vCPUs (AMD EPYC)."]}}